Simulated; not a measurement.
{"formula": "CuV4S8", "space_group": "F-43m", "property": "orbital make-up of the electronic states", "method": {"name": "r²SCAN, with Löwdin's projections of the states", "program": "our DFT code", "known_error": "In our tests on 61 crystals, our DFT code and VASP agreed within 0.05 eV on a centre and 1 point on a share nine times in ten, but another choice of orbitals often changes a share by 10 to 60% of itself, and typically moves a centre by 0.1 eV, or by 0.3 for an early metal's d and 0.7 for a metal's p."}, "notes": ["Our DFT code projects the states on free atoms' orbitals, made orthogonal by Löwdin's method, and our own script averages over energy, so counts and shares are approximate.", "A shell's centre is the mean energy of the middle 80% of its filled states, over all its element's atoms, and its marks are the means around their 10% and 90% points. Its count includes its share of the bonds, so a formally empty shell has one too.", "Energies are from the Fermi level, and states are counted down to −12 eV, or −17 for V 3d and S 3p. A shell may have gaps between its marks, so its centre is a mean and needn't be a level. Weight in a distant band can pull a mark far out, and the centre too.", "Densities of states are of both spins, and are converged to about 5%, except beside narrow peaks and in dips. Those at the Fermi level are averaged over about 0.1 eV, so beside a steep edge they take in its tail.", "The rest of the states lies in shells that aren't named, such as most elements' outer s, or in no orbital, as between the atoms. Most metals' empty p shells aren't projected on, so their neighbours' counts and shares take in part of that weight.", "The remaining notes are on the crystal's structure and ground state.", "Without a U, r²SCAN can turn an insulating sulfide or selenide with moments into a metal, as r²SCAN did GaV₄S₈ in our tests, though most such metals had no gap in HSE06 either.", "r²SCAN can give a metal moments that are too large, or that the real one lacks, and can choose the wrong order."], "structure": {"cell": {"a": 9.677}, "sites": [["Cu", "4a", 0, 0, 0], ["V", "16e", 0.3873, 0.3873, 0.3873], ["S", "16e", 0.1338, 0.1338, 0.1338], ["S", "16e", 0.6264, 0.6264, 0.6264]], "relaxed_in": "r²SCAN", "starting_structure": "a calculated one from the Alexandria database"}, "values": {"filled_shells": {"Cu 3d": {"electrons_per_atom": 9.5, "centre_eV": -2.29, "lower_mark_eV": -4.0, "upper_mark_eV": -0.8}, "V 3d": {"electrons_per_atom": 3.7, "centre_eV": -2.45, "lower_mark_eV": -6.2, "upper_mark_eV": -0.4}, "S 3p": {"electrons_per_atom": 4.6, "centre_eV": -3.36, "lower_mark_eV": -5.2, "upper_mark_eV": -1.2}}, "states_at_the_fermi_level_per_eV_per_atom": 0.67, "mean_states_per_eV_per_atom_in_ranges_from_the_fermi_level": {"−1.5 to 0 eV": 0.67, "−0.3 to 0 eV": 0.59, "0 to 0.3 eV": 0.26, "0 to 1.5 eV": 0.53}, "shares_at_the_fermi_level_percent": {"V 3d": 48, "S 3p": 36, "Cu 3d": 12, "the rest": 4}, "states_at_the_fermi_level_per_eV_per_atom_of_its_element": {"Cu 3d": 1.08, "V 3d": 1.04, "S 3p": 0.39}}, "ground_state": {"method": "r²SCAN", "program": "our DFT code", "energy_above_hull_meV_per_atom": 6, "magnetic_order": "ferromagnetic"}, "notes_on_the_results": {"notes": ["Within 1.5 eV of the Fermi level the density of states, per eV and atom and averaged over about 0.1 eV, is highest (1.17) at +0.70 eV. It stays above half of that from +0.58 to +0.83 eV. Within 1.5 eV of the Fermi level it is lowest (0.006) at +0.35 eV."]}, "run_times": {"this_property": ["Our DFT code, r²SCAN single point with density of states (13 atoms, 7×7×7 k-mesh, 12×12×12 k-mesh for the density of states, spin-polarised): 43 s on 16 vCPUs (AMD EPYC)."]}}